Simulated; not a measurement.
{"property": "adsorption energy", "adsorbate": "TiCl4", "adsorbate_name": "titanium tetrachloride", "adsorbate_formula": "Cl4Ti", "surface": "bare Ag(111)", "series": ["Adsorption of the compounds MCl4 on bare Ag(111), changing the central atom M", "Adsorption of TiCl4 on the close-packed faces of bare metals, changing the metal"], "definition": "The energy of the slab with one adsorbate, less those of the relaxed clean slab and the free adsorbate, so that a negative one means binding. It has no zero-point, thermal or spin–orbit term.", "method": "Plane-wave PAW DFT in our DFT code, with a dipole correction and Gaussian smearing of 0.2 eV, extrapolated to none. r²SCAN+rVV10 relaxed the slabs at a cutoff of 570 eV with a shifted 2×2 mesh, and their energies are single points with a shifted 4×4 mesh. rev-vdW-DF2 and vdW-DF2 each relaxed the lowest structure and its references again, with no search of its own (so a looser form may be lower in it) and with the slab scaled to its own lattice, at 510 eV (570 for vdW-DF2). VASP 6.6.1 repeated the main single points at 600 eV, from two starts of the spins and with a free moment. Its slabs had real-space projectors, and each of their starts began with a rough run in RPBE. In at least one of VASP's single points the second start didn't finish, so the first was taken. The free adsorbate is in a box, at Γ with 0.01 eV of smearing. Our DFT code's cutoffs are the middle of a smooth edge, and its single points have its search for lower electronic states. Its runs with the adsorbate are spin-polarised, with a free moment.", "slab": "The slab was cut from the bulk crystal, with 4 atomic layers. The lowest 2 are held at the bulk's places. Its cell has 64 Ag, and one adsorbate on one side, which is 0.87 per nm².", "search": "The learned potential PET-MAD with D3 and another learned potential proposed poses from 208 starts and 48 further moves. DFT took a few steps in 10 trials, and went on to relax 2. The search was for the whole molecule, and didn't look for its reactions, whose products may lie much lower. Starts were put in contact, so a barrier may lie between the gas and a structure here.", "known_errors": "Against 16 measured energies of NH₃ and small organic molecules on Cu, Ag, Au and Pt, r²SCAN+rVV10 failed our check. It missed them by 0.22 eV on average (31% of their mean), always binding too strongly, and changes between like cases by 0.22 eV (42%). The other methods' errors in the energies were 11% in rev-vdW-DF2, 34% in vdW-DF2 and 55% in RPBE (4 cases). None of those adsorbates had Cl or Ti. Against the RPA on its own structures, on Cu, Ru, Mo and TiN, r²SCAN+rVV10 bound molecules more strongly by 0.42 eV on average (44%, in 38 cases), and atoms and radicals by 0.45 eV (12%, in 17). rev-vdW-DF2 did so by 21% and 13%. In 70 random cases, two searches that were at least as thorough as this one differed by over 0.05 eV in five (by up to 1.2 eV, or about 50%), and in a sixth only one of them found a minimum with the molecule whole. So a lower structure is missed in a few per cent or more. In 25 cases, 1.3 to 2 times the area moved the energy by 0.02 eV on average (1%), and 0.19 at most. On ten metallic faces two more held layers moved CO's and O's energies by 0.06 eV on average (2%), and by 0.13 at most.", "adsorption_energy_eV": {"r²SCAN+rVV10": -0.89, "rev-vdW-DF2": -0.55, "vdW-DF2": -0.51, "r²SCAN+rVV10 in VASP": -0.88}, "agreement": "The 3 functionals agree on the sign. They span 0.38 eV, or 43% of r²SCAN+rVV10's value.", "log10_of_the_desorption_rate_per_s": {"about": "Only an estimate, which takes the binding energy for the barrier. Its prefactor of 1e16 per second is assumed, and could be off by two or three powers of ten. Each 0.1 eV of error in the energy is about another, and r²SCAN+rVV10 mostly binds too strongly, so the true rate is probably higher, and may lie outside the range. A reaction may come first.", "150 °C": {"r²SCAN+rVV10": 5, "range_over_the_functionals": [5, 10]}, "300 °C": {"r²SCAN+rVV10": 8, "range_over_the_functionals": [8, 12]}}, "in_r²SCAN+rVV10": {"geometry": {"about": "A bond here is a distance within 0.4 Å of the sum of two covalent radii, or 0.3 Å with H.", "binding": "3 of its Cl are each bonded to 1 Ag of the surface.", "bonds_to_the_surface": {"adsorbate Cl (which had bonds to 1 Ti) to surface Ag": {"ang": [2.74, 2.77, 2.77], "bond_index_ICOBI": [0.08, 0.08, 0.08]}}, "height_of_its_lowest_Cl_over_the_outermost_Ag_ang": 2.7, "its_most_changed_bonds_free_and_adsorbed_ang": {"Ti–Cl": [[2.172, 2.268], [2.172, 2.258], [2.172, 2.258], [2.172, 2.193]]}, "largest_move_in_the_slab_but_for_H_ang": {"Ag": 0.04}, "shortest_distance_to_its_periodic_images_ang": 7.87}, "parts_of_the_energy_eV": {"straining_the_slab": 0.02, "straining_the_adsorbate": 0.22, "joining_the_two_in_those_shapes": -1.13}, "rVV10's_term_within_the_whole_eV": -0.48, "bader_charges_e": {"net_on_the_adsorbate's_atoms": -0.51, "at_its_closest_bonds_before_and_after": {"adsorbate Cl (which had bonds to 1 Ti)": [-0.51, -0.61], "surface Ag": [-0.02, 0.07]}}, "dipole_of_the_free_adsorbate_debye": 0.0, "work_function_clean_and_covered_eV": [4.51, 4.98], "d_band_centre_of_the_clean_site_from_the_fermi_level_eV": {"Ag": -4.39}, "moments_muB": {"free_adsorbate": 0.0, "clean_slab": 0.0, "slab_with_the_adsorbate": 0.68, "of_which_on_the_adsorbate_by_hirshfeld": 0.67}, "vibrations": {"about": "Harmonic and unscaled. The slab is fixed but for atoms bonded to the adsorbate (unless 6.5 or more times as heavy as their partner), so some modes are partly the slab's. The zero-point change is with all of it fixed. The adsorbed list has only modes with over 12% of their kinetic energy on the adsorbate. Modes against the surface are rough, and those under 100 cm⁻¹ aren't listed.", "free_per_cm": [505, 502, 502, 384, 133, 133, 133, 113, 113], "adsorbed_per_cm": [474, 400, 389, 269, 143, 128, 125, 108], "change_of_zero_point_energy_on_adsorption_eV": -0.01}, "structure": {"about": "In Å, from the slab's nearest atom, with z along the outward normal.", "cell_ang": [[11.53, 0.0, 0.0], [-5.765, 9.985, 0.0], [0.0, 0.0, 28.0]], "adsorbate": ["Ti 1.38 -0.80 3.55", "Cl 3.23 0.22 2.75", "Cl 1.23 -0.70 5.74", "Cl 1.42 -2.91 2.75", "Cl -0.43 0.26 2.69"], "nearest_atoms_of_the_slab": ["Ag 0.00 0.00 0.00", "Ag 2.91 0.00 0.01", "Ag 1.45 -2.52 0.01", "Ag -1.44 2.51 -0.02", "Ag -2.89 -0.01 -0.02", "Ag 4.34 2.50 -0.01", "Ag 0.00 -5.01 -0.01", "Ag 5.79 -0.01 -0.01", "Ag 2.90 -5.01 -0.01", "Ag 1.45 2.52 -0.02"]}}, "as_the_other_functionals_relaxed_it": {"rev-vdW-DF2": {"lattice_longer_by_percent": 0.8, "binding": "Its Cl is near enough to the surface's Ag for a long or partial bond.", "distance_from_its_Cl_to_Ag_ang": 2.94}, "vdW-DF2": {"lattice_longer_by_percent": 6.2, "binding": "No atom of it is within bonding distance of the surface, and it has no ordinary hydrogen bond.", "distance_from_its_Cl_to_Ag_ang": 3.25}}, "orbital_levels_from_the_vacuum_eV": {"about": "An empty level within 1.2 eV of the vacuum is left out.", "r²SCAN+rVV10": {"free_adsorbate": {"highest_filled": -8.6, "lowest_empty": -4.53}}}, "runs_below": "They are those on the slab with its adsorbate, and any that ran out of memory. The references' had like inputs, and are left out with their warnings. The first steps were stopped after six on purpose, which our DFT code can call a failure.", "run_times": ["relaxations with a learned potential, and not DFT (69 atoms): 13 s on one shared H100.", "search for poses with the learned potential PET-MAD-S 1.6.0 and D3 (69 atoms): 775 s on 16 vCPUs (AMD EPYC).", "r²SCAN+rVV10 first steps from several poses in our DFT code, 3 runs (69 atoms): 615 to 1,288 s each on 8 vCPUs (AMD EPYC).", "r²SCAN+rVV10 relaxation in our DFT code, 3 runs (69 atoms): 122 to 854 s each on 8 vCPUs (AMD EPYC).", "r²SCAN+rVV10 forces at displaced structures, for vibrations, in our DFT code (69 atoms): 5,231 s on 8 vCPUs (AMD EPYC).", "r²SCAN+rVV10 single point in our DFT code, 2 runs (69 atoms): 749 to 1,084 s each on 32 vCPUs (AMD EPYC).", "rev-vdW-DF2 relaxation in our DFT code (69 atoms): 537 s on 8 vCPUs (AMD EPYC).", "rev-vdW-DF2 single point in our DFT code (69 atoms): 172 s on 32 vCPUs (AMD EPYC).", "vdW-DF2 relaxation in our DFT code (69 atoms): 604 s on 16 vCPUs (AMD EPYC).", "vdW-DF2 single point in our DFT code (69 atoms): 236 s on 32 vCPUs (AMD EPYC).", "run in our DFT code that needed more memory: 527 s on 8 vCPUs (AMD EPYC).", "r²SCAN+rVV10 forces at displaced structures, for vibrations, in our DFT code (69 atoms): 4,029 s on 16 vCPUs (AMD EPYC)."]}